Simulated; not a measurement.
{"formula": "BeS", "space_group": "P6_3mc", "property": "lattice thermal conductivity", "of": {"temperature_K": 600}, "method": {"name": "the phonons' Boltzmann equation with three-phonon, four-phonon and isotope scattering, and wave-like tunnelling between branches, on forces from r²SCAN", "program": "The DFT code, phono3py 4.13 and FourPhonon 1.3, with our own scripts for the force constants", "known_error": "In our test of r²SCAN near 300 K on 44 crystals that are bonded in three dimensions, it lay typically 13% above single crystals' measured values and 50% above polycrystals', and one in ten was off by a factor of 2."}, "notes": ["The conductivity is a mean over directions, for the perfect lattice as it is at 0 K, whether or not that survives to this temperature.", "The force constants were fitted to the forces in 108 randomly displaced supercells, with Born charges found by perturbation theory with r²SCAN.", "The strongest bonds set the cubic forces' share, which says little of a loosely held atom.", "The carriers' medians are weighted by the heat that each mode carries, and that of the free path needn't be the product of the other two. These medians follow whichever modes still carry the heat, so more scattering can raise them.", "Branches are counted from the lowest at each wavevector.", "The phonons' mesh has 3,971 wavevectors, and a listed mode's share of the heat is that of all its equivalent wavevectors together. The modes nearest Γ also stand for the longer waves that the mesh misses, so their shares, and those of the lowest frequencies, depend on the mesh.", "The grains' walls are taken to scatter every phonon.", "Wavevectors q are in the reciprocal axes of the conventional cell.", "The remaining notes are on the crystal's structure and ground state.", "The gap in r²SCAN is typically 20 to 30% too narrow, by our tests."], "values": {"conductivity_W_per_m_K": 48, "conductivity_by_axis_W_per_m_K": {"a": 49, "b": 49, "c": 48}, "isotopically_pure_conductivity_W_per_m_K": 50, "conductivity_in_100_nm_grains_W_per_m_K": 28, "frequency_below_which_heat_is_carried_in_100_nm_grains_cm-1": {"50%": 202, "90%": 285}, "percent_of_heat_by_the_lowest_three_branches_in_100_nm_grains": 65, "lattice_thermal_diffusivity_mm2_per_s": 19, "isochoric_heat_capacity_MJ_per_m3_K": 2.62, "heat_carriers": {"median_free_path_nm": 53, "median_speed_km_per_s": 4.8, "median_lifetime_ps": 9.0, "percent_of_heat_capacity_that_carries_half_the_heat": 3.9}, "frequency_below_which_heat_is_carried_cm-1": {"50%": 157, "90%": 267}, "percent_of_heat_by_frequency_cm-1": {"0 to 50": 9, "50 to 100": 20, "100 to 150": 19, "150 to 200": 15, "200 to 250": 21, "250 to 300": 10, "over 300": 5}, "percent_of_heat_by_branch": {"1": 25, "2": 25, "3": 25, "4": 13, "5": 9, "6": 2, "7 to 12": 2}, "modes_that_carry_the_most_heat": [{"branch": 3, "at": "q = (1/19, 0, 0)", "equivalent_wavevectors": 6, "frequency_cm-1": 54, "speed_km_per_s": 9.0, "lifetime_ps": 110, "percent_of_heat": 3.5}, {"branch": 3, "at": "q = (1/19, 0, 1/11)", "equivalent_wavevectors": 12, "frequency_cm-1": 70, "speed_km_per_s": 8.6, "lifetime_ps": 59, "percent_of_heat": 3.0}, {"branch": 2, "at": "q = (1/19, 0, 1/11)", "equivalent_wavevectors": 12, "frequency_cm-1": 47, "speed_km_per_s": 6.0, "lifetime_ps": 120, "percent_of_heat": 3.0}, {"branch": 1, "at": "q = (1/19, 0, 0)", "equivalent_wavevectors": 6, "frequency_cm-1": 29, "speed_km_per_s": 4.9, "lifetime_ps": 180, "percent_of_heat": 1.8}, {"branch": 1, "at": "q = (1/19, 0, 1/11)", "equivalent_wavevectors": 12, "frequency_cm-1": 41, "speed_km_per_s": 5.1, "lifetime_ps": 95, "percent_of_heat": 1.8}, {"branch": 3, "at": "q = (2/19, 1/19, 1/11)", "equivalent_wavevectors": 24, "frequency_cm-1": 142, "speed_km_per_s": 7.8, "lifetime_ps": 20, "percent_of_heat": 1.3}, {"branch": 3, "at": "q = (0, 0, 1/11)", "equivalent_wavevectors": 2, "frequency_cm-1": 53, "speed_km_per_s": 9.8, "lifetime_ps": 100, "percent_of_heat": 1.3}, {"branch": 2, "at": "q = (1/19, 0, 0)", "equivalent_wavevectors": 6, "frequency_cm-1": 32, "speed_km_per_s": 5.3, "lifetime_ps": 110, "percent_of_heat": 1.2}], "heat_capacity_weighted_anharmonic_linewidth_percent_of_frequency": 0.94, "cubic_forces_at_classical_thermal_displacements_percent_of_harmonic": 21, "four_phonon_percent_of_heat_carrying_phonons_scattering": 11, "tunnelling_percent_of_conductivity": 0}, "structure": {"cell": {"a": 3.434, "c": 5.661}, "sites": [["Be", "2b", "1/3", "2/3", 0], ["S", "2b", "1/3", "2/3", 0.374]], "relaxed_in": "r²SCAN", "starting_structure": "a calculated one from the Alexandria database"}, "ground_state": {"method": "r²SCAN", "program": "dft", "energy_above_hull_meV_per_atom": 8, "magnetic_order": "none"}, "notes_on_the_results": {"notes": ["The conductivity would be 15% higher without four-phonon scattering, and 6% lower in the relaxation-time approximation.", "Our own correction for the longest sound waves, which phono3py's mesh samples poorly, gives 7% of the conductivity.", "By the fitted force constants, the lowest optical mode at Γ is 167 cm⁻¹, moving the atoms mostly perpendicular to c, with 81% of its kinetic energy on S and 19% on Be; and the lowest mode of the waves that double the cell, at A, is 125 cm⁻¹, moving the atoms mostly perpendicular to c, with 80% of its kinetic energy on S and 20% on Be. A mode can be low because its atoms are heavy, so these shares needn't show which atom is held most loosely.", "A separate calculation of its harmonic spectrum, by frozen waves, found no imaginary mode at its own wavevectors.", "The remaining notes are on the crystal's structure and ground state.", "The crystal lies 8 meV per atom above another structure of this formula, a measured one (COD 9008836) in space group F-43m."]}, "run_times": {"this_property": ["Drawing of randomly displaced supercells: 1 s on 4 vCPUs (AMD EPYC).", "r²SCAN single point, 108 runs: from 5 s (20 atoms, 18 k-points) to 14 s (32 atoms, 18 k-points) on 4 vCPUs (AMD EPYC), summing to 15 min.", "r²SCAN single point, 4 runs (32 atoms, 36 k-points): 6 to 7 s each on 16 vCPUs (AMD EPYC), summing to 26 s.", "r²SCAN DFPT permittivity and Born charges with their ground state (4 atoms, 196 k-points, further k-points of its own for the field's response): 12 s on 4 vCPUs (AMD EPYC).", "phono3py and FourPhonon, phonon Boltzmann transport with three-phonon scattering and randomly sampled four-phonon processes, after a fit of force constants to given forces (4 atoms, 3,971 three-phonon q-points): 4.0 min on 16 vCPUs (AMD EPYC).", "Together these used 2.2 vCPU-hours."]}}